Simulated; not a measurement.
{"formula": "Ce3InS6", "space_group": "P2_12_12", "property": "band gap and magnetic moments under pressure", "method": {"name": "r²SCAN, from cells of slightly less and more volume with the shape and atoms relaxed, at 0 K", "program": "dft", "known_error": "In our tests of r²SCAN on nine mostly stiff crystals without moments, the gap's dE/d ln V was on average 1.0 eV from the measured one and its dE/dP 7 meV per GPa, though a soft crystal's error per GPa can be many times that, and those tests say nothing of a magnet's slopes."}, "notes": ["The remaining notes are on the crystal's structure and ground state.", "r²SCAN leaves the 4f electron of trivalent Ce at the Fermi level, which can make an insulator a metal. A partly filled 4f shell has several states in r²SCAN, and a calculation can end in one that is up to 0.1 eV per atom above the lowest.", "Beside the open 4f shell of trivalent Ce, Eu or Yb, the gap in r²SCAN usually opens at the 4f levels, and was 4 to 8 times too narrow in our tests on five oxides.", "r²SCAN can choose the wrong magnetic order, or give one to a crystal that really has none."], "caution": "Some of these results are doubtful; see the notes after them.", "structure": {"cell": {"a": 13.931, "b": 16.818, "c": 4.001}, "sites": [["Ce", "4c", 0.042, 0.2212, 0.2463], ["Ce", "4c", 0.1863, 0.6454, 0.2509], ["Ce", "4c", 0.2547, 0.3936, 0.2502], ["In", "2a", 0, 0, 0.7568], ["In", "2b", 0, 0.5, 0.7518], ["S", "4c", 0.021, 0.3975, 0.2517], ["S", "4c", 0.0927, 0.9188, 0.2525], ["S", "4c", 0.1136, 0.1122, 0.7483], ["S", "4c", 0.1083, 0.7473, 0.7512], ["S", "4c", 0.1824, 0.2867, 0.7504], ["S", "4c", 0.1876, 0.519, 0.7521]], "relaxed_in": "r²SCAN", "starting_structure": "a calculated one from the Open Quantum Materials Database"}, "values": {"gap_slope_with_pressure_meV_per_GPa": null, "gap_slope_with_log_volume_eV": null, "least_direct_gap_slope_with_log_volume_eV": null, "log_moment_slope_with_log_volume": null, "hydrostatic_bulk_modulus_GPa": null}, "ground_state": {"method": "r²SCAN", "program": "dft", "energy_above_hull_meV_per_atom": 0, "band_gap_eV": 0.23, "magnetic_order": "ferrimagnetic", "kind_of_order_is_decided_in_this_method": false}, "notes_on_the_results": {"notes": ["The moments end in another state, even with no strain, so the numbers that follow may be far off, and don't count as results. With 1% less and more volume (steps of 0.01 in ln V), and the shape and atoms relaxed, in the same magnetic order, the pressure changes by +0.75 and −0.71 GPa, which is a bulk modulus of 73.0 GPa. Each 1% of volume changes a by 0.36%, b by 0.33% and c by 0.31%. The r²SCAN gap changes by −7 meV when squeezed and by +36 meV when stretched. Those make no single slope. The squeezed side alone gives a dE/d ln V of 0.75 eV and the stretched side 3.58, and neither counts as a result. The least direct gap changes by +5 meV when squeezed and by +24 meV when stretched. Those make no single slope. The squeezed side alone gives a dE/d ln V of −0.52 eV and the stretched side 2.40, and neither counts as a result. The integral of the spin density's size, which is 0.33 μB per atom, changes by −1.32% when squeezed and by +0.12% when stretched, but some spins turn over, so no slope is given.", "Its elastic constants didn't settle whether the structure is mechanically stable, and these results are for it with its symmetry kept.", "The remaining notes are on the crystal's structure and ground state.", "The crystal's relaxation moved far from the starting structure.", "The magnetic order is undecided, since the lowest states are too close to rank with confidence."]}, "run_times": {"this_property": ["r²SCAN relaxation in a fixed cell, with its SCF unconverged, 8 runs (40 atoms, 60 k-points, spin-polarised): 20 to 38 min each on 16 vCPUs (Intel Xeon), summing to 3.5 h.", "r²SCAN relaxation in a fixed cell, 8 runs (40 atoms, 60 k-points, spin-polarised): from 76 min (9 steps) to 3.4 h (12 steps) on 32 vCPUs, summing to 18 h.", "r²SCAN single point with band energies, 3 runs (40 atoms, 60 k-points, bands at 49 k-points, spin-polarised): 31 to 43 min each on 32 vCPUs (Intel Xeon), summing to 1.8 h.", "Together these used 680 vCPU-hours."]}}